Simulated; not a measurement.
{"formula": "Sc3Cu2Ga4", "space_group": "C2/m", "property": "electric field gradients and quadrupole couplings", "method": {"name": "r²SCAN", "program": "dft", "known_error": "In our tests on 74 crystals, 83 quadrupole couplings of various elements lay typically 10% from the measured ones, and within 25% four times in five, though small ones can be far off."}, "notes": ["The gradients are for atoms at rest. Vzz is the tensor's principal value of largest size. A coupling is the size of eQVzz/h, for the isotope's tabulated quadrupole moment Q (Stone, IAEA, INDC(NDS)-0833, 2021). A site's number counts its element's sites in the structure's order."], "caution": "Some of these results are doubtful; see the notes after them.", "structure": {"cell": {"a": 9.827, "b": 4.227, "c": 8.016, "beta": 114.4}, "sites": [["Sc", "2a", 0, 0, 0], ["Sc", "4i", 0.33, 0, 0.3444], ["Cu", "4i", 0.3972, 0, 0.7273], ["Ga", "4i", 0.04, 0, 0.3693], ["Ga", "4i", 0.2666, 0, 0.9234]], "relaxed_in": "r²SCAN", "starting_structure": "a calculated one from the Alexandria database"}, "values": {"sites": {"Sc1": {"Vzz_1e21_V_per_m2": -1.93, "asymmetry": 0.09, "isotope": "45Sc", "quadrupole_coupling_size_MHz": 10.3, "highest_NQR_line_MHz": 2.2}, "Sc2": {"Vzz_1e21_V_per_m2": -2.12, "asymmetry": 0.28, "isotope": "45Sc", "quadrupole_coupling_size_MHz": 11.3, "highest_NQR_line_MHz": 2.39}, "Cu": {"Vzz_1e21_V_per_m2": 5.12, "asymmetry": 0.16, "Vzz_axis": "at 89° to its shortest bond (to Ga)", "isotope": "63Cu", "quadrupole_coupling_size_MHz": 27.2, "highest_NQR_line_MHz": 13.7}, "Ga1": {"Vzz_1e21_V_per_m2": 7.9, "asymmetry": 0.6, "isotope": "69Ga", "quadrupole_coupling_size_MHz": 32.7, "highest_NQR_line_MHz": 17.3}, "Ga2": {"Vzz_1e21_V_per_m2": 6.31, "asymmetry": 0.77, "isotope": "69Ga", "quadrupole_coupling_size_MHz": 26.1, "highest_NQR_line_MHz": 14.3}}}, "ground_state": {"method": "r²SCAN", "program": "dft", "energy_above_hull_meV_per_atom": 17, "magnetic_order": "none"}, "notes_on_the_results": {"notes": ["By Löwdin's projections, Cu's d orbitals hold 9.69 electrons, and dxy + dx²−y² − (dxz + dyz)/2 − dz² is −0.05, with z along the axis of Vzz. These counts move charge from anions to cations, so they compare only between sites with like neighbours, and to about 0.03 electron. A positive imbalance makes Vzz more positive, but uneven p orbitals, which aren't counted, often outweigh it.", "At Sc1, Sc2, Ga1 and Ga2, a coarser mesh of k-points may change the gradient by up to a quarter, or by 0.04 × 10²¹ V/m² where it is small."]}, "run_times": {"this_property": ["r²SCAN single point with electric field gradients, 2 runs (9 atoms): 24 s (1,323 k-points) and 43 s (2,800 k-points) on 16 vCPUs (AMD EPYC).", "r²SCAN single point (9 atoms, 576 k-points): 17 s on 16 vCPUs (AMD EPYC).", "Together these used 22 vCPU-minutes."]}}